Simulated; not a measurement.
{"formula": "Ba2MnHfTe5", "space_group": "Cmc2_1", "property": "orbital make-up of the electronic states", "method": {"name": "r²SCAN+rVV10, with Löwdin's projections of the states", "program": "our DFT code", "known_error": "In our tests on 61 crystals, our DFT code and VASP agreed within 0.05 eV on a centre and 1 point on a share nine times in ten, but another choice of orbitals often changes a share by 10 to 60% of itself, and typically moves a centre by 0.1 eV, or by 0.3 for an early metal's d and 0.7 for a metal's p."}, "notes": ["Our DFT code projects the states on free atoms' orbitals, made orthogonal by Löwdin's method, and our own script averages over energy, so counts and shares are approximate.", "A shell's centre is the mean energy of the middle 80% of its filled states, over all its element's atoms, and its marks are the means around their 10% and 90% points. Its count includes its share of the bonds, so a formally empty shell has one too.", "Energies are from the valence-band top, and states are counted down to −12 eV, or −17 for Ba 5p, Hf 5d, Te 5s and Te 5p. A shell may have gaps between its marks, so its centre is a mean and needn't be a level. Weight in a distant band can pull a mark far out, and the centre too.", "The shares of the highest filled and the lowest empty state are means over any states that are degenerate with them. Those within 0.3 eV can differ, since a flatter band nearby can outweigh that state.", "The rest of the states lies in shells that aren't named, such as most elements' outer s, or in no orbital, as between the atoms. Most metals' empty p shells aren't projected on, so their neighbours' counts and shares take in part of that weight.", "The empty d shell of Ba is projected on for the shares, and not for the counts.", "The d shell of Ba is wide enough to take in part of the neighbours' states, so its weight in the filled states can be too high.", "These states are calculated without spin–orbit coupling, which would split Ba 5p, Hf 5d and Te 5p.", "The remaining notes are on the crystal's structure and ground state.", "Without a U, the gap in r²SCAN+rVV10 of a compound with moments on an open d shell can be several times too narrow.", "With spin–orbit coupling a gap in r²SCAN+rVV10 is usually too narrow, so it needn't be nearer the real one than the gap without.", "r²SCAN+rVV10 can choose the wrong magnetic order, or give one to a crystal that really has none."], "caution": "The crystal's structure or ground state is in some doubt; see the notes after the results.", "values": {"filled_shells": {"Ba 5p": {"electrons_per_atom": 6.0, "centre_eV": -13.13, "lower_mark_eV": -13.3, "upper_mark_eV": -12.5}, "Mn 3d": {"electrons_per_atom": 5.4, "centre_eV": -2.92, "lower_mark_eV": -3.7, "upper_mark_eV": -1.0}, "Hf 5d": {"electrons_per_atom": 2.7, "centre_eV": null, "lower_mark_eV": null, "upper_mark_eV": -1.2}, "Te 5s": {"electrons_per_atom": 1.8, "centre_eV": -10.48, "lower_mark_eV": -11.5, "upper_mark_eV": -8.9}, "Te 5p": {"electrons_per_atom": 4.9, "centre_eV": -2.06, "lower_mark_eV": -3.8, "upper_mark_eV": -0.6}}, "shares_within_0.3_eV_of_the_valence_band_top_percent": {"Te 5p": 78, "Mn 3d": 11, "Ba 5d": 4, "Hf 5d": 3, "the rest": 3}, "shares_within_0.3_eV_of_the_conduction_band_bottom_percent": {"Hf 5d": 70, "Ba 5d": 8, "Te 5p": 8, "Mn 3d": 2, "Te 5s": 2, "the rest": 10}, "shares_of_the_highest_filled_state_percent": {"Te 5p": 77, "Mn 3d": 13, "Ba 5d": 5, "Hf 5d": 3, "the rest": 2}, "shares_of_the_lowest_empty_state_percent": {"Hf 5d": 66, "Ba 5d": 14, "Te 5p": 5, "Mn 3d": 3, "Te 5s": 2, "the rest": 10}}, "structure": {"cell": {"a": 4.433, "b": 19.961, "c": 13.895}, "sites": [["Ba", "4a", 0, 0.1248, 0], ["Ba", "4a", 0, 0.1145, 0.3745], ["Mn", "4a", 0, 0.433, 0.1248], ["Hf", "4a", 0, 0.2045, 0.7059], ["Te", "4a", 0, 0.06, 0.735], ["Te", "4a", 0, 0.3018, 0.0601], ["Te", "4a", 0, 0.2879, 0.3434], ["Te", "4a", 0, 0.3469, 0.6902], ["Te", "4a", 0, 0.4998, 0.9605]], "relaxed_in": "r²SCAN+rVV10", "starting_structure": "a calculated one from the Alexandria database"}, "ground_state": {"method": "r²SCAN+rVV10", "program": "our DFT code", "energy_above_hull_meV_per_atom": 38, "magnetic_order": "antiferromagnetic"}, "notes_on_the_results": {"notes": ["Part of Hf 5d lies far down, among the s bands, which pull its lower mark down to −8.2 eV, and can pull its centre too, which comes out at −2.87 eV, so neither is given as a value.", "The highest energy at which Ba 5p holds most of the states is −12.89 eV, and the next band begins 1.20 eV above that.", "The remaining notes are on the crystal's structure and ground state.", "The crystal's relaxation moved far from the starting structure.", "The ground state's band edges weren't searched for again with spin–orbit coupling, so its gap with that may be too wide."]}, "run_times": {"this_property": ["Our DFT code, r²SCAN+rVV10 single point with density of states, 2 runs (36 atoms, 36 k-points, 168-point k-mesh for the density of states, spin-polarised): 24 to 28 min each on 16 vCPUs (AMD EPYC).", "Of these, the runs added for the analysis of the shells (methods run: r²SCAN+rVV10) used 7.5 vCPU-hours.", "Of these, the runs added for the analysis of the band edges (methods run: r²SCAN+rVV10) used 6.5 vCPU-hours.", "A calculation may also rest on runs that weren't added for it."]}}